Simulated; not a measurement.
{"formula": "InGa3O6", "space_group": "Cm", "property": "lattice thermal conductivity", "of": {"temperature_K": 600}, "method": {"name": "the phonons' Boltzmann equation with three-phonon, four-phonon and isotope scattering, and wave-like tunnelling between branches, on forces from r²SCAN", "program": "The DFT code, phono3py 4.13 and FourPhonon 1.3, with our own scripts for the force constants", "known_error": "In our test of r²SCAN near 300 K on 7 crystals with such strongly damped phonons, it was typically a factor of 1.4 from the measured value, and mostly too low."}, "notes": ["In and Ga are ordered here on sites with like surroundings, over which a real sample may mix them at random. The conductivity is the ordered model's. Scattering by disorder is left out, so the disordered alloy's may be several times lower, above all where it mixes unlike masses.", "The conductivity is a mean over directions, for the perfect lattice as it is at 0 K, whether or not that survives to this temperature.", "The force constants were fitted to the forces in 142 randomly displaced supercells, with Born charges found by perturbation theory with r²SCAN.", "The strongest bonds set the cubic forces' share, which says little of a loosely held atom.", "The carriers' medians are weighted by the heat that each mode carries, and that of the free path needn't be the product of the other two. These medians follow whichever modes still carry the heat, so more scattering can raise them.", "The carriers' speed along a direction is only its part that way, and the figures that name no direction are of the mean.", "Branches are counted from the lowest at each wavevector.", "The phonons' mesh has 1,050 wavevectors, and a listed mode's share of the heat is that of all its equivalent wavevectors together. The modes nearest Γ also stand for the longer waves that the mesh misses, so their shares, and those of the lowest frequencies, depend on the mesh. The four-phonon rates are sampled at random, so the lifetime and share of a mode that is scattered mostly that way can be far off.", "Tunnelling between branches is in the conductivity, and is left out of the shares of the heat and of the medians. Tunnelling isn't calculated again for any figure in grains, with one isotope or without four-phonon scattering.", "The grains' walls are taken to scatter every phonon.", "Wavevectors q are in the reciprocal axes of the conventional cell.", "The remaining notes are on the crystal's structure and ground state.", "The gap of an oxide of Zn, Cd, In or tetravalent Sn in r²SCAN is often half the real one."], "caution": "Some of these results are doubtful; see the notes after them.", "values": {"conductivity_W_per_m_K": 2.2, "conductivity_by_axis_W_per_m_K": {"a": 1.9, "b": 3.0, "c": 1.4}, "principal_conductivities_W_per_m_K": [1.4, 2.1, 3.0], "isotopically_pure_conductivity_W_per_m_K": 2.2, "conductivity_in_100_nm_grains_W_per_m_K": 2.0, "lattice_thermal_diffusivity_mm2_per_s": 0.67, "isochoric_heat_capacity_MJ_per_m3_K": 3.27, "heat_carriers": {"median_free_path_nm": 4.2, "median_speed_km_per_s": 2.7, "median_lifetime_ps": 1.8, "percent_of_heat_capacity_that_carries_half_the_heat": 1.3}, "heat_carriers_along_the_best_direction": {"median_speed_km_per_s": 2.1, "median_lifetime_ps": 1.1, "percent_of_heat_capacity_that_carries_half_the_heat": 2.5}, "heat_carriers_along_the_worst_direction": {"median_speed_km_per_s": 1.6, "median_lifetime_ps": 2.1, "percent_of_heat_capacity_that_carries_half_the_heat": 0.64}, "frequency_below_which_heat_is_carried_cm-1": {"50%": 75, "90%": 258}, "percent_of_heat_by_frequency_cm-1": {"0 to 50": 32, "50 to 100": 29, "100 to 150": 15, "150 to 200": 9, "200 to 250": 4, "250 to 300": 2, "300 to 350": 1, "350 to 400": 1, "400 to 450": 1, "450 to 500": 1, "over 500": 4}, "percent_of_heat_by_branch": {"1": 14, "2": 27, "3": 22, "4": 6, "5": 4, "6": 4, "7 to 30": 24}, "modes_that_carry_the_most_heat": [{"branch": 3, "at": "q = (1/5, 0, 0)", "equivalent_wavevectors": 2, "frequency_cm-1": 40, "speed_km_per_s": 6.4, "lifetime_ps": 16, "percent_of_heat": 4.7}, {"branch": 2, "at": "q = (1/5, 0, −1/7)", "equivalent_wavevectors": 2, "frequency_cm-1": 23, "speed_km_per_s": 3.6, "lifetime_ps": 29, "percent_of_heat": 3.0}, {"branch": 3, "at": "q = (0, 0, 1/7)", "equivalent_wavevectors": 2, "frequency_cm-1": 42, "speed_km_per_s": 5.5, "lifetime_ps": 7.5, "percent_of_heat": 1.9}, {"branch": 3, "at": "q = (1/5, 1/15, −1/7)", "equivalent_wavevectors": 4, "frequency_cm-1": 57, "speed_km_per_s": 5.8, "lifetime_ps": 4.0, "percent_of_heat": 1.9}, {"branch": 2, "at": "q = (1/5, 0, 0)", "equivalent_wavevectors": 2, "frequency_cm-1": 22, "speed_km_per_s": 3.6, "lifetime_ps": 19, "percent_of_heat": 1.7}, {"branch": 2, "at": "q = (0, 1/15, 0)", "equivalent_wavevectors": 2, "frequency_cm-1": 26, "speed_km_per_s": 3.5, "lifetime_ps": 15, "percent_of_heat": 1.6}, {"branch": 2, "at": "q = (0, 0, 1/7)", "equivalent_wavevectors": 2, "frequency_cm-1": 23, "speed_km_per_s": 3.1, "lifetime_ps": 20, "percent_of_heat": 1.6}, {"branch": 2, "at": "q = (1/5, 1/15, 0)", "equivalent_wavevectors": 4, "frequency_cm-1": 32, "speed_km_per_s": 3.3, "lifetime_ps": 9.5, "percent_of_heat": 1.4}], "heat_capacity_weighted_anharmonic_linewidth_percent_of_frequency": 6.3, "cubic_forces_at_classical_thermal_displacements_percent_of_harmonic": 21, "four_phonon_percent_of_heat_carrying_phonons_scattering": 21, "tunnelling_percent_of_conductivity": 29}, "structure": {"cell": {"a": 11.506, "b": 3.174, "c": 6.763, "beta": 109.02}, "sites": [["In", "2a", 0, 0, 0], ["Ga", "2a", 0.2506, 0, 0.656], ["Ga", "2a", 0.4943, 0, 0.5226], ["Ga", "2a", 0.7876, 0, 0.2452], ["O", "2a", 0.3602, 0, 0.9164], ["O", "2a", 0.3065, 0, 0.4133], ["O", "2a", 0.6669, 0, 0.5822], ["O", "2a", 0.6329, 0, 0.074], ["O", "2a", 0.9572, 0, 0.291], ["O", "2a", 0.9924, 0, 0.6826]], "relaxed_in": "r²SCAN", "starting_structure": "a calculated one from the Alexandria database"}, "ground_state": {"method": "r²SCAN", "program": "dft", "energy_above_hull_meV_per_atom": 96, "magnetic_order": "none"}, "notes_on_the_results": {"notes": ["The direction of the lowest principal value lies 12° from c.", "The conductivity would be 21% higher without four-phonon scattering, and 1% lower in the relaxation-time approximation.", "Our own correction for the longest sound waves, which phono3py's mesh samples poorly, gives 8% of the conductivity.", "At 600 K its phonons are strongly damped. Heat then also shifts their frequencies, which is left out, and can change the value by a third or more.", "A separate calculation of its harmonic spectrum, by frozen waves, found no imaginary mode at its own wavevectors.", "The remaining notes are on the crystal's structure and ground state.", "The crystal's relaxation moved far from the starting structure."]}, "run_times": {"this_property": ["Drawing of randomly displaced supercells: 1 s on 4 vCPUs (AMD EPYC).", "r²SCAN single point, 144 runs: from 5 s (30 atoms, 2×2×2 k-mesh) to 24 s (50 atoms, 8 k-points) on 4 vCPUs, summing to 31 min.", "r²SCAN single point, 2 runs (50 atoms, 12 k-points): 8 to 9 s each on 16 vCPUs (AMD EPYC).", "r²SCAN DFPT permittivity and Born charges with their ground state (10 atoms, 135 k-points, 135-point k-mesh for the density and further k-points of its own for the field's response): 26 s on 16 vCPUs (AMD EPYC).", "phono3py and FourPhonon, phonon Boltzmann transport with three-phonon scattering and randomly sampled four-phonon processes, after a fit of force constants to given forces (10 atoms, 1,050 three-phonon q-points): 9.5 min on 16 vCPUs (AMD EPYC).", "Together these used 4.8 vCPU-hours."]}}